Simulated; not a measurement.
{"formula": "In2(C2O4)(SeO3)2·4H2O", "space_group": "P-1", "property": "Seebeck coefficient against doping and temperature", "of": {"carriers": "holes"}, "method": {"name": "Boltzmann equation at a constant relaxation time, on HSE06's bands with spin–orbit coupling, as our own script fitted them to its levels and r²SCAN's", "program": "The DFT code and BoltzTraP2 26.3.1", "known_error": "In our only tests with gaps over 1 eV in r²SCAN, on three oxides and TiCoSb, whose gaps reach 2.2 eV, it fell short of all 14 measured coefficients, typically by a third. Our checks add no k-points between the lines that a note describes, so a value can occasionally be off by several times what they show, above all where many bands cross near an edge, as in a supercell."}, "notes": ["Each mass is that of one parabolic band with as many holes and the same conductivity or Seebeck coefficient.", "The values without an axis are for grains of all orientations side by side. In so low a symmetry the axes are the conductivity's principal ones, which are found anew at each doping and temperature.", "While one sign of carrier conducts, the coefficient depends on how the relaxation time changes with energy, and not on its length. The second set of values has scattering in proportion to the density of states, which in doped crystals missed measurements by more, nearly always falling short, and sometimes had the wrong sign.", "The highest power factor is sought among the dopings of 10¹⁷ to 10²¹ per cm³ that give the coefficient the carriers' own sign, and leave the Fermi level within 0.5 eV of the gap.", "Doping only moves the Fermi level in the static crystal's bands, which is crude at 10²¹ per cm³. Phonon drag and polarons are left out, and whether the crystal can be so doped or so heated isn't calculated.", "The remaining notes are on the crystal's structure and ground state.", "The gap in r²SCAN+rVV10 is typically 20 to 30% too narrow, by our tests."], "structure": {"cell": {"a": 5.192, "b": 6.742, "c": 9.393, "alpha": 102.73, "beta": 102.87, "gamma": 105.68}, "sites": [["In", "2i", 0.1153, 0.0386, 0.3283], ["H", "2i", 0.1303, 0.6825, 0.7639], ["H", "2i", 0.1127, 0.4807, 0.908], ["H", "2i", 0.1969, 0.7042, 0.6075], ["H", "2i", 0.3808, 0.6902, 0.9914], ["C", "2i", 0.1476, 0.0824, 0.0182], ["Se", "2i", 0.4629, 0.6618, 0.3556], ["O", "2i", 0.0504, 0.6983, 0.6612], ["O", "2i", 0.1868, 0.6356, 0.9269], ["O", "2i", 0.2193, 0.1333, 0.9078], ["O", "2i", 0.2141, 0.1398, 0.5934], ["O", "2i", 0.2332, 0.7638, 0.2671], ["O", "2i", 0.2971, 0.1545, 0.1546], ["O", "2i", 0.4586, 0.7252, 0.5411]], "relaxed_in": "r²SCAN+rVV10", "starting_structure": "a calculated one from the Materials Project"}, "values": {"net_doping_per_cm3": [1e+18, 1e+19, 1e+20, 1e+21], "seebeck_coefficient_microvolt_per_K": {"300 K": [640, 442, 246, 76], "600 K": [710, 511, 314, 122], "900 K": [742, 543, 345, 147]}, "seebeck_coefficient_with_scattering_by_density_of_states_microvolt_per_K": {"300 K": [605, 406, 210, 53], "600 K": [681, 483, 286, 108], "900 K": [726, 528, 330, 142]}, "seebeck_coefficient_by_axis_microvolt_per_K": {"best conducting": {"300 K": [644, 446, 251, 84], "600 K": [716, 517, 320, 127], "900 K": [744, 546, 348, 147]}, "second": {"300 K": [625, 427, 229, 48], "600 K": [684, 486, 288, 97], "900 K": [722, 523, 325, 133]}, "third": {"300 K": [664, 466, 268, 86], "600 K": [730, 531, 333, 137], "900 K": [763, 565, 366, 167]}}, "conductivity_over_relaxation_time_1e18_per_ohm_m_s": {"300 K": [0.011, 0.11, 1.1, 9.2], "600 K": [0.0094, 0.094, 0.92, 7.9], "900 K": [0.0079, 0.078, 0.77, 6.8]}, "conductivity_over_relaxation_time_by_axis_1e18_per_ohm_m_s": {"best conducting": {"300 K": [0.022, 0.22, 2.2, 19], "600 K": [0.019, 0.19, 1.8, 16], "900 K": [0.016, 0.16, 1.6, 14]}, "second": {"300 K": [0.0098, 0.098, 0.94, 6.0], "600 K": [0.0067, 0.067, 0.65, 4.7], "900 K": [0.005, 0.05, 0.49, 3.9]}, "third": {"300 K": [0.0028, 0.028, 0.28, 2.8], "600 K": [0.0027, 0.027, 0.27, 2.5], "900 K": [0.0025, 0.025, 0.25, 2.3]}}, "fermi_level_below_the_valence_band_top_eV": {"300 K": [-0.14, -0.08, -0.01, 0.09], "600 K": [-0.32, -0.2, -0.08, 0.07], "900 K": [-0.53, -0.35, -0.16, 0.05]}, "conductivity_mass_in_electron_masses": {"300 K": [2.5, 2.5, 2.5, 3.1], "600 K": [3.0, 3.0, 3.1, 3.6], "900 K": [3.6, 3.6, 3.6, 4.1]}, "seebeck_mass_in_electron_masses": {"300 K": [3.1, 3.1, 3.1, 2.6], "600 K": [2.7, 2.7, 2.6, 2.3], "900 K": [2.3, 2.3, 2.2, 2.0]}, "highest_power_factor_over_relaxation_time_1e10_W_per_m_K2_s": {"300 K": 8.1, "600 K": 14, "900 K": 16}, "doping_at_that_power_factor_per_cm3": {"300 K": 3e+20, "600 K": 5e+20, "900 K": 6e+20}, "seebeck_coefficient_at_that_power_factor_microvolt_per_K": {"300 K": 163, "600 K": 178, "900 K": 190}, "gap_of_these_bands_eV": 5.08}, "ground_state": {"method": "r²SCAN+rVV10", "program": "dft", "energy_above_hull_meV_per_atom": 37, "magnetic_order": "none"}, "notes_on_the_results": {"notes": ["The bands are r²SCAN's, corrected by a fit to HSE06's own levels at 40 k-points. Near the edges the fit misses a point that is left out of it by about 6 meV, on average.", "The bands have a gap of 5.08 eV, against a gap of 3.95 eV in r²SCAN with spin–orbit coupling.", "Within 0.3 eV of their top, the valence bands have maxima at the zone-boundary point k = (0, 0.5, −0.5) (one valley). Here k is in the reciprocal axes of the conventional cell. Valleys with a barrier of under 15 meV between them count as one. Where two bands cross, the interpolation can make the crossing look like a valley.", "The sums count the calculated bands' states within 1.2 eV of the band edges, with BoltzTraP2's limit on the Fermi function's argument (fd._FD_XMAX) set to 60. For the second set, our script finds the mean squared velocity at each energy in bins of 0.005 meV, on up to eight randomly shifted k-meshes.", "BoltzTraP2 interpolated the bands from 683 k-points that symmetry leaves distinct, and misses further points near the edges by about 1 meV. The crystal's lattice planes lie up to 8.7 Å apart, so each k-point near a band edge was put on a line of 16 across the zone, at right angles to those planes. As a check, the sums were repeated with lines of half as many, and with a Fourier series that is smoother from one line to the next, each time with other random shifts. That changes the given tables of Seebeck coefficients and conductivities by 1% or less, with a coefficient's size taken as at least 86 μV/K and at most 500."]}, "run_times": {"this_property": ["r²SCAN single point, 2 runs (28 atoms): 7 s (40 k-points) and 14 s (140 k-points) on 16 vCPUs (AMD EPYC).", "r²SCAN single point with band energies, 2 runs (28 atoms, 40 k-points): 9 s (bands at 38 k-points) and 11 s (bands at 102 k-points) on 16 vCPUs (AMD EPYC).", "r²SCAN+SOC single point with band energies, 4 runs (28 atoms, 40 k-points): from 26 s (bands at 10 k-points) to 85 s (bands at 91 k-points) on 16 vCPUs (Intel Xeon), summing to 3.5 min.", "Gaussian-process model of a hybrid's correction to the bands, 3 runs: 1 to 2 s each on 4 vCPUs (Intel Xeon), summing to 5 s.", "HSE06+SOC single point with band energies, 3 runs (28 atoms, 18 k-points, light settings): from 2.5 min (bands at 12 k-points) to 2.7 min (bands at 9 k-points) on 32 vCPUs (Intel Xeon), summing to 7.8 min.", "r²SCAN+SOC single point with band energies, 6 runs (28 atoms, 40 k-points, bands at 82 k-points): 49 s to 2.5 min each on 16 vCPUs (Intel Xeon), summing to 8.4 min.", "BoltzTraP2, band interpolation and Boltzmann transport, 3 runs (28 atoms, 10 bands): from 15 s (343 irreducible k-points) to 20 s (683 irreducible k-points) on 4 vCPUs (AMD EPYC), summing to 51 s.", "BoltzTraP2, band interpolation and search for valleys (28 atoms, 10 bands, 197 irreducible k-points): 3 s on 4 vCPUs (AMD EPYC).", "Together these used 7.6 vCPU-hours."]}}